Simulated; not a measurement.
{"formula": "CsHg3F9", "space_group": "P6/mmm", "property": "orbital make-up of the electronic states", "method": {"name": "r²SCAN, with Löwdin's projections of the states", "program": "our DFT code", "known_error": "In our tests on 61 crystals, our DFT code and VASP agreed within 0.05 eV on a centre and 1 point on a share nine times in ten, but another choice of orbitals often changes a share by 10 to 60% of itself, and typically moves a centre by 0.1 eV, or by 0.3 for an early metal's d and 0.7 for a metal's p."}, "notes": ["Our DFT code projects the states on free atoms' orbitals, made orthogonal by Löwdin's method, and our own script averages over energy, so counts and shares are approximate.", "A shell's centre is the mean energy of the middle 80% of its filled states, over all its element's atoms, and its marks are the means around their 10% and 90% points. Its count includes its share of the bonds, so a formally empty shell has one too.", "What a shell has below the lowest energy that is counted, as in the 2s bands of N, O and F, is left out, so its count can be short.", "Energies are from the Fermi level, and states are counted down to −12 eV, or −17 for Cs 5p and Hg 5d. A shell may have gaps between its marks, so its centre is a mean and needn't be a level. Weight in a distant band can pull a mark far out, and the centre too.", "Densities of states are of both spins, and are converged to about 5%, except beside narrow peaks and in dips. Those at the Fermi level are averaged over about 0.1 eV, so beside a steep edge they take in its tail.", "The empty d shell of Cs isn't projected on, though those of Ca, Sr and Ba are. So the other atoms' figures take in part of that weight, and can read up to about a fifth higher than they would beside one of those three.", "The rest of the states lies in shells that aren't named, such as most elements' outer s, or in no orbital, as between the atoms. Most metals' empty p shells aren't projected on, so their neighbours' counts and shares take in part of that weight.", "These states are calculated without spin–orbit coupling, which would split Cs 5p and Hg 5d."], "caution": "The crystal's structure or ground state is in some doubt; see the notes after the results.", "values": {"filled_shells": {"Cs 5p": {"electrons_per_atom": 6.0, "centre_eV": -5.98, "lower_mark_eV": -6.2, "upper_mark_eV": -5.6}, "Hg 5d": {"electrons_per_atom": 9.6, "centre_eV": -4.78, "lower_mark_eV": -6.5, "upper_mark_eV": -1.5}, "F 2p": {"electrons_per_atom": 5.7, "centre_eV": -2.76, "lower_mark_eV": -5.7, "upper_mark_eV": -1.4}}, "states_at_the_fermi_level_per_eV_per_atom": 0.31, "mean_states_per_eV_per_atom_in_ranges_from_the_fermi_level": {"−1.5 to 0 eV": 0.41, "−0.3 to 0 eV": 0.32, "0 to 0.3 eV": 0.31, "0 to 1.5 eV": 0.1}, "shares_at_the_fermi_level_percent": {"F 2p": 63, "Hg 5d": 36, "the rest": 2}, "states_at_the_fermi_level_per_eV_per_atom_of_its_element": {"Hg 5d": 0.47, "F 2p": 0.28}}, "structure": {"cell": {"a": 8.21, "c": 4.295}, "sites": [["Cs", "1a", 0, 0, 0], ["Hg", "3g", 0.5, 0, 0.5], ["F", "3f", 0.5, 0, 0], ["F", "6m", 0.1953, 0.3906, 0.5]], "relaxed_in": "r²SCAN", "starting_structure": "a calculated one from the Alexandria database"}, "ground_state": {"method": "r²SCAN", "program": "our DFT code", "energy_above_hull_meV_per_atom": 37, "magnetic_order": "none"}, "notes_on_the_results": {"notes": ["Within 1.5 eV of the Fermi level the density of states, per eV and atom and averaged over about 0.1 eV, is highest (0.75) at −1.15 eV. It stays above half of that from −1.28 to −0.68 eV. Within 1.5 eV of the Fermi level it is lowest (0.000) at the upper end of that range.", "The remaining notes are on the crystal's structure and ground state.", "By the formula's charges, there are holes on its Hg or its anions, which r²SCAN may spread too far. So the real crystal may have moments or a gap, as most other salts with such holes do in our calculations."]}, "run_times": {"this_property": ["Our DFT code, r²SCAN single point with density of states (13 atoms, 200 k-points, 1,500-point k-mesh for the density of states): 35 s on 16 vCPUs (Intel Xeon)."]}}